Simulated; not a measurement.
{"formula": "Y3Ru2Rh", "space_group": "Cmmm", "property": "optical response and colour of a metal", "method": {"name": "r²SCAN", "program": "dft", "known_error": "In our tests on 21 metals, its reflectance near 633 nm missed the measured one by 4 percentage points in the median, but by 19 to 28 in copper, TiN and AuAl₂, and in an earlier test by 38 in VN."}, "notes": ["The spectrum is that of independent particles, without local fields or spin–orbit coupling. The free electrons' damping isn't calculated, but taken as 0.1 eV. The transitions between bands are smeared by 0.1 eV, and their lifetimes, which would smooth peaks and dips, are left out.", "A reflectance is a flat surface's at normal incidence, and the colour is that of its mirror reflection in daylight. They and ε are means over polarisations. The film is free-standing and has that mean ε, and the sunlight is AM1.5G. The sphere is far smaller than the wavelength, and a value for a range is a mean over photon energy. The dip is the lowest clear local minimum from 390 to 750 nm, and its place is only rough.", "The lowest plasmon is taken as the first energy at which ε₁ rises through zero with an ε₂ under 2, or under 5 if that zero is sharp. The strongest peak of energy loss can lie far higher. Over 8 eV ε₁ often grazes zero, so the plasmon can be many eV wide, and another zero could have counted. Its energy hasn't been tested against measurement."], "structure": {"cell": {"a": 4.809, "b": 14.414, "c": 6.793}, "sites": [["Y", "4k", 0, 0, 0.2481], ["Y", "8n", 0, 0.3341, 0.2473], ["Ru", "2b", 0.5, 0, 0], ["Ru", "2c", 0.5, 0, 0.5], ["Ru", "4i", 0, 0.1673, 0], ["Rh", "4j", 0, 0.1666, 0.5]], "relaxed_in": "r²SCAN", "starting_structure": "a guess, made by putting other elements into another crystal's structure, and relaxing or resizing it with learned potentials"}, "values": {"unscreened_plasma_energy_of_free_electrons_eV": 5.81, "least_unscreened_plasma_energy_over_polarisations_eV": 5.65, "polarisation_of_plasmon_and_onset": "none, as they are those of the mean ε", "lowest_plasmon_eV": 11.52, "interband_onset_eV": null, "reflectance_percent": {"450 nm": 36, "550 nm": 44, "633 nm": 49, "650 nm": 50}, "permittivity_at_633_nm": {"ε1": -2.0, "ε2": 12}, "dip_in_reflectance": {"wavelength_nm": 440, "reflectance_percent": 36}, "interband_ε2": {"0.5 eV": 47, "0.75 eV": 24, "1 eV": 14, "1.25 eV": 12, "1.5 eV": 11, "2 eV": 11, "3 eV": 9.8, "5 eV": 9.8}, "plasmonic_quality_−ε1/ε2_at_633_nm": 0.18, "colour_CIELAB": {"L*": 72, "a*": 2, "b*": 9, "C*": 9}, "sunlight_absorbed_by_an_opaque_piece_percent": 41, "daylight_through_a_10_nm_film_percent": 39, "width_of_hyperbolic_range_eV": 0.0, "absorption_of_a_small_sphere_in_water_um2_per_um3": {"400 to 700 nm": 20, "700 to 1350 nm": 7.9}, "mean_interband_ε2_from_800_to_2500_nm": 19}, "ground_state": {"method": "r²SCAN", "program": "dft", "energy_above_hull_meV_per_atom": 13, "magnetic_order": "none"}, "notes_on_the_results": {"notes": ["The free electrons' plasma energy is 5.81 eV (5.8 along a, 5.6 along b and 6.0 along c). The mean ε₁ first rises through zero at 2.31 eV, but with an ε₂ of 10 that is too damped to count as a plasmon. The lowest zero that is sharp, or has little loss, is the plasmon at 11.52 eV.", "Up to 8 eV, the mean ε₂ of the transitions between bands has local peaks of 15 at 3.9 eV and 8.2 at 6.4 eV. It is already over 1 at 0.3 eV, the lowest energy that is looked at, so no onset is given. A clear window, in which it stays under 1 just above the plasmon, is looked for only where the plasmon lies under 5 eV.", "Between 0.5 and 5 eV, a small sphere of it in water absorbs with its most prominent peak at 2.44 eV, where its cross-section for each volume is 23 μm² per μm³ and ε is 0.63 + 9.6i for the polarisation that absorbs most. By 5 eV that cross-section has risen further, to 54. The sphere's plasmon needs ε₁ near −3.5 and a small ε₂.", "From 4.21 eV to 4.42 eV, ε₁ is negative for one polarisation and positive for another, and that is the widest of several such stretches. But to count as hyperbolic it has to be larger in size than ε₂ in both, and no such range is 0.05 eV wide. Within that stretch it comes nearest at 4.37 eV, where ε is 0.81 + 15i along a, 0.38 + 15i along b and −0.71 + 14i along c."]}, "run_times": {"this_property": ["r²SCAN single point with independent-particle optics (12 atoms, 270 k-points, 135-point k-mesh for the optics, 212 bands, k·p interpolation between the k-points): 5.8 min on 4 vCPUs (Intel Xeon)."]}}